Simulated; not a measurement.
{"series": "Cu(hfac)(vtms)* (vtms is vinyltrimethylsilane, SiC5H12) (hfac is hexafluoroacetylacetonate, C5HO2F6), on the clean faces of conductors", "what_changes": "the face", "about": "These values are gathered from the members' own records, and the series may have further members that aren't given here. A pair of members is compared in the methods that have both. The methods disagree on it if two put it in opposite orders, each by more than any stated margin, and it's otherwise too close to tell if one is within that margin. Signs are counted likewise. A percentage is null where the mean size is within the margin. Agreement between methods doesn't show that they're right.", "quantities": [{"quantity": "the energy of Cu(hfac)(vtms)(g) → Cu(hfac)(vtms)*, in eV", "methods_and_checks": ["Plane-wave PAW DFT. rev-vdW-DF2 made the structures and vibrations, from starts that learned potentials proposed, and r²SCAN+rVV10, optB88-vdW and RPBE are single points on those structures. optB88-vdW is close kin to rev-vdW-DF2, so their agreement shows little, and RPBE has no dispersion, so it binds large fragments too weakly. A star marks what is adsorbed. Each fragment is alone in its cell on a clean face, where a film that grows is crowded and rough. Energies are electronic, with no zero-point energy unless they say so. Against 9 binding energies of H, O and small molecules on Ru, Rh and Ir, derived from measurements, the mean absolute error was 0.33 eV (29% of the mean size) in rev-vdW-DF2, 0.49 (43%) in r²SCAN+rVV10, 0.33 (29%) in optB88-vdW and 0.29 (25%) in RPBE. In rev-vdW-DF2, all of them were too strong. RPBE's error is mostly that of NH₃ and two alkanes, which it binds too weakly or not at all. In rev-vdW-DF2, 7 differences between them of over 0.2 eV (0.61 on average) were 25% off, and 100% had the right sign. So rev-vdW-DF2 missed our pass mark (0.2 eV and 25%, with differences under 50% off and 85% right in sign). Trends between faces are barely tested. No measured case had a halogen, a precursor or a large ligand, or was on Mo or a compound. In all 26 whole reactions that were checked against tabulated enthalpies (of metal halides, carbonyls and RuO₄), all four methods put the way from the gaseous precursor to the film too far uphill, by a mean 1.6 to 1.9 eV a molecule (47% to 57% of the mean size). Their spread doesn't show this error, and how it's shared among the steps is unknown."], "members": [{"member": "Cu(111)", "rev-vdW-DF2": -1.21, "r²SCAN+rVV10": -1.69, "optB88-vdW": -1.57, "RPBE": 0.81}, {"member": "η₂-CuAl(001)", "rev-vdW-DF2": -3.68, "r²SCAN+rVV10": -3.98, "optB88-vdW": -4.07, "RPBE": -1.26}, {"member": "θ-CuAl₂(001)", "rev-vdW-DF2": -3.35, "r²SCAN+rVV10": -3.55, "optB88-vdW": -3.68, "RPBE": -1.24}, {"member": "θ-CuAl₂(101)", "note": "In DFT 1 of its 4 starts didn't stay whole, and the lowest of those became Cu(vtms)* + hfac*, so this minimum may be a high and short-lived one, whose energy is no guide to how strongly the face binds it.", "rev-vdW-DF2": -2.15, "r²SCAN+rVV10": -2.47, "optB88-vdW": -2.48, "RPBE": -0.21}], "agreement": {"margin": 0.05, "all methods but RPBE": {"on_each_member's_sign": {"agree": 4, "disagree": 0}, "on_each_pair's_order": {"agree": 6, "disagree": 0}}, "all methods": {"on_each_member's_sign": {"agree": 3, "disagree": 1}, "on_each_pair's_order": {"agree": 5, "disagree": 0, "too_close_to_tell": 1}}, "r²SCAN+rVV10 against rev-vdW-DF2": {"on_each_member's_sign": {"agree": 4, "disagree": 0}, "on_each_pair's_order": {"agree": 6, "disagree": 0}, "mean_difference": -0.325, "mean_absolute_difference_as_percent_of_the_mean_size": 12.5, "mean_absolute_difference_in_changes_between_members_as_percent_of_their_mean_size": 10.0}, "optB88-vdW against rev-vdW-DF2": {"on_each_member's_sign": {"agree": 4, "disagree": 0}, "on_each_pair's_order": {"agree": 6, "disagree": 0}, "mean_difference": -0.353, "mean_absolute_difference_as_percent_of_the_mean_size": 13.6, "mean_absolute_difference_in_changes_between_members_as_percent_of_their_mean_size": 2.4}, "RPBE against rev-vdW-DF2": {"on_each_member's_sign": {"agree": 3, "disagree": 1}, "on_each_pair's_order": {"agree": 5, "disagree": 0, "too_close_to_tell": 1}, "mean_difference": 2.12, "mean_absolute_difference_as_percent_of_the_mean_size": 81.7, "mean_absolute_difference_in_changes_between_members_as_percent_of_their_mean_size": 17.8}}}]}